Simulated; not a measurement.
{"property": "how strain changes a point defect's energies", "host": "fcc Ir", "formula": "Ir", "defect": "Cu on a site of Ir", "symbol": "Cu_Ir", "method": "Plane-wave PAW DFT, in a supercell of 108 sites with 6×6×6 k-points, Methfessel–Paxton smearing of 0.2 eV and the defect's own symmetry, at 0 K and without vibrations, dispersion or spin–orbit coupling. It started on that site and was rattled and relaxed, and no other site was searched. PBEsol relaxed the atoms to 0.005 eV/Å without strain, and to 0.01 at each strain of the series. r²SCAN and RPBE each moved the atoms again, without strain. Each method has its own lattice and elastic constants, and its cutoff's middle is 390 eV in PBEsol, 570 eV in r²SCAN and 390 eV in RPBE. Each relaxed cell was searched for lower electronic states of that symmetry. A strained one starts from the unstrained structure and magnetic order, so another form may come lower under strain. Dipoles come from the stress less the perfect supercell's, averaged over the defect's own symmetry.", "known_error": "On about 4×4×4 k-points the main method (PBEsol, or RPBE in Fe, Co and Ni) missed 63 measured volumes of solutes and vacancies in elemental metals by just over 25% of their mean size on average, with every clear sign right, which narrowly fails a mark that was set beforehand. It was worst in iron and for both vacancies that were checked, whose contractions came out about twice the measured ones. No compound was checked. The series' departures from straight lines depend on the k-mesh, and are unsure.", "definitions": "Strain and stress are positive in tension. The conventional cell's a lies along x and its b in the plane of x and y, and tensors are listed as xx, yy, zz, yz, xz and xy. The elastic dipole is minus the formation energy's slope in the strain, with the atoms' chemical potentials fixed. The relaxation volume is that energy's slope in the pressure, where 1 Å³ is 6.24 meV/GPa. It's the crystal's change of volume at a fixed number of sites. An atom's listed neighbours are only its nearest, and may leave out bonds that are over about a tenth longer. Under biaxial strain the crystal is a film on the named plane with a free face, and under uniaxial stress a bar along the named direction with free sides, both by linear elasticity.", "notes": [], "host_crystal": {"space_group": "Fm-3m", "a_b_c_Å": {"PBEsol": [3.83, 3.83, 3.83], "r²SCAN": [3.845, 3.845, 3.845], "RPBE": [3.886, 3.886, 3.886]}, "volume_per_atom_Å3": {"PBEsol": 14.05, "r²SCAN": 14.21, "RPBE": 14.67}, "bulk_modulus_GPa": {"PBEsol": 387, "r²SCAN": 378, "RPBE": 332}, "elastic_constants_in_PBEsol_GPa": {"C11": 649, "C12": 257, "C44": 286}}, "structure_in_PBEsol": {"point_group_within_0.04_Å": "m-3m", "in_words": "One Cu has 12 Ir at 2.71 Å, and lies on a site of Ir, which in the perfect crystal has 12 neighbours at a mean 2.71 Å.", "nearest_atoms_Å": ["Cu 0.00 0.00 0.00", "Ir 1.91 1.91 0.00", "Ir 1.91 0.00 1.91", "Ir 1.91 0.00 -1.91", "Ir -1.91 1.91 0.00", "Ir -1.91 -1.91 0.00", "Ir 0.00 -1.91 -1.91", "Ir -1.91 0.00 1.91", "Ir 0.00 1.91 1.91", "Ir 0.00 -1.91 1.91", "Ir 1.91 -1.91 0.00", "Ir -1.91 0.00 -1.91", "Ir 0.00 1.91 -1.91"]}, "Bader_charges_and_volumes_in_PBEsol": "Cu +0.33 e and 9.8 Å³", "elastic_dipole_eV": {"PBEsol": [-4.6, -4.6, -4.6, 0.0, 0.0, 0.0], "r²SCAN": [-4.4, -4.4, -4.4, 0.0, 0.0, 0.0], "RPBE": [-3.4, -3.4, -3.4, 0.0, 0.0, 0.0]}, "relaxation_volume_Å3": {"PBEsol": -1.9, "r²SCAN": -1.9, "RPBE": -1.6}, "slopes_of_the_formation_energy": {"meV_per_%_of_biaxial_strain": {"(1 1 1)": {"PBEsol": 68, "r²SCAN": 66, "RPBE": 50}}, "meV_per_%_of_strain_under_uniaxial_stress": {"[1 0 0]": {"PBEsol": 20, "r²SCAN": 19, "RPBE": 15}}}, "agreement_of_the_methods": "Each of the defect's volumes and slopes has 3 methods. Of the 3 that aren't close to zero, they agree on every sign, and their range is a median 24% of the largest size.", "series_in_PBEsol": {"hydrostatic_pressure": {"volume_change_%": [-1.5, 0.0, 1.5], "pressure_GPa": [6.04, 0.0, -5.57], "defect": {"change_in_formation_energy_meV": [-74, 0, 63], "mean_distance_from_Cu_to_its_12_nearest_Ir_Å": [2.689, 2.705, 2.721]}}, "biaxial_strain_on_(1 1 1)": {"strain_%": [-2.0, -1.0, 0.0, 1.0, 2.0], "stress_GPa": [-19.63, -9.21, 0.0, 8.11, 15.22], "volume_change_per_unit_strain": 1.49, "defect": {"change_in_formation_energy_meV": [-195, -82, 0, 54, 84], "mean_distance_from_Cu_to_its_12_nearest_Ir_Å": [2.675, 2.69, 2.705, 2.721, 2.737]}}, "uniaxial_stress_along_[1 0 0]": {"strain_%": [-1.0, 0.0, 1.0], "stress_GPa": [-5.1, 0.0, 4.96], "volume_change_per_unit_strain": 0.43, "defect": {"change_in_formation_energy_meV": [-25, 0, 15], "mean_distance_from_Cu_to_its_12_nearest_Ir_Å": [2.701, 2.705, 2.71]}}}, "run_times": ["PBEsol relaxation, in the DFT code (108 atoms): 34 s on 32 vCPUs (AMD EPYC).", "PBEsol relaxation and search for lower states of the perfect supercell, in the DFT code (108 atoms): 84 s on 32 vCPUs (AMD EPYC).", "PBEsol relaxation and search for lower states, in the DFT code (108 atoms): 250 s on 32 vCPUs (AMD EPYC).", "PBEsol relaxations and searches for lower states under strain of the perfect supercell, in the DFT code, 3 runs (108 atoms): 140 to 717 s each on 32 vCPUs (AMD EPYC).", "PBEsol relaxations and searches for lower states under strain, in the DFT code, 3 runs (108 atoms): 487 to 1,386 s each on 32 vCPUs (AMD EPYC).", "r²SCAN relaxation and search for lower states of the perfect supercell, in the DFT code (108 atoms): 157 s on 32 vCPUs (AMD EPYC).", "r²SCAN relaxation and search for lower states, in the DFT code (108 atoms): 717 s on 32 vCPUs (AMD EPYC).", "RPBE relaxation and search for lower states of the perfect supercell, in the DFT code (108 atoms): 80 s on 32 vCPUs (AMD EPYC).", "RPBE relaxation and search for lower states, in the DFT code (108 atoms): 243 s on 32 vCPUs (AMD EPYC)."]}